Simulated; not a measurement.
{"formula": "BaSrAuZn", "space_group": "F-43m", "property": "Mössbauer parameters", "of": {"nucleus": "197Au"}, "method": {"name": "r²SCAN", "program": "dft", "known_error": "In our tests on ten salts, and no alloy, its splittings missed the measured ones by 0.4 mm/s on average, and by as much where they were small."}, "notes": ["The parameters are for atoms at rest. They are calculated with harder PAW data than usual. Velocities are for the γ ray of 77.3 keV.", "The line was fitted to shifts from −1.47 to +2.45 mm/s, so one outside that range may be further off.", "The values leave out spin–orbit coupling."], "structure": {"cell": {"a": 7.878}, "sites": [["Ba", "4a", 0, 0, 0], ["Sr", "4b", 0.5, 0.5, 0.5], ["Au", "4c", 0.25, 0.25, 0.25], ["Zn", "4d", 0.75, 0.75, 0.75]], "relaxed_in": "r²SCAN", "starting_structure": "a calculated one from the Alexandria database"}, "values": {"sites": {"Au": {"isomer_shift_mm_per_s": null, "quadrupole_splitting_mm_per_s": 0}}}, "ground_state": {"method": "r²SCAN", "program": "dft", "energy_above_hull_meV_per_atom": 88, "magnetic_order": "none"}, "notes_on_the_results": {"notes": ["At Au the isomer shift comes out as +6.39 mm/s.", "By Löwdin's projections, Au's d orbitals hold 9.71 electrons. These counts move charge from anions to cations, so they compare only between sites with like neighbours, and to about 0.03 electron.", "The isomer shift is against a source in Pt, from the density at the nucleus by a straight line that is fitted to the measured shifts of 12 sites. It misses those by nearly a fifth of their range, so the shift isn't given as a value."]}, "run_times": {"this_property": ["r²SCAN single point with electric field gradients, 2 runs (4 atoms, 800 eV cutoff): 75 s (15×15×15 k-mesh) and 2.4 min (20×20×20 k-mesh) on 4 vCPUs (Intel Xeon).", "r²SCAN single point (4 atoms, 12×12×12 k-mesh): 27 s on 4 vCPUs (Intel Xeon).", "Together these used 16 vCPU-minutes."]}}